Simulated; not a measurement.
{"material": "amorphous Ge₃₂Sn₁₁Se₂₉Te₂₈", "nominal_atomic_percent": {"Ge": 32.0, "Se": 29.0, "Sn": 11.0, "Te": 28.0}, "how_its_cells_were_made": "A learned potential (a NEP) cooled 6 melts of about 100 atoms (starting temperature 1200 K) at 0.7 to 2.1 K/ps, under 0.3 GPa, and another, PET-MAD, annealed them. VASP, in r²SCAN+rVV10 without spin, then relaxed each glass's atoms and volume at 0 K. The melts were cooled under a load, which was chosen to bring six trial glasses near their measured densities. So fast a quench leaves more disorder than a real glass has, and the composition may really crystallise or unmix.", "cell": "Number 2 of 6. One cell's values scatter about the glass's.", "atoms_in_the_cell": {"Ge": 32, "Se": 29, "Sn": 11, "Te": 28}, "structure": {"method": "A learned potential's quench, last relaxed in r²SCAN+rVV10 by our DFT code.", "cubic_cell_side_angstrom": 14.531, "positions_angstrom": {"Ge": [[10.98, 1.1, 7.08], [4.32, 5.41, 1.91], [5.71, 4.28, 6.61], [0.29, 12.8, 2.03], [5.93, 8.48, 6.66], [13.18, 0.72, 10.73], [3.75, 1.27, 6.18], [10.3, 5.48, 6.03], [6.82, 9.52, 8.81], [11.32, 5.81, 2.63], [13.93, 9.69, 9.92], [11.45, 14.46, 9.18], [9.56, 7.43, 9.64], [11.99, 14.09, 4.53], [6.75, 13.49, 14.51], [8.39, 3.27, 13.37], [4.49, 4.23, 12.83], [5.14, 2.38, 14.43], [6.35, 8.47, 0.1], [5.14, 10.4, 11.86], [6.67, 11.21, 5.0], [9.2, 3.01, 4.46], [0.56, 3.86, 11.09], [0.31, 14.35, 13.79], [13.91, 7.18, 4.32], [13.83, 7.89, 13.01], [0.09, 11.95, 9.24], [3.18, 2.91, 9.63], [2.59, 1.66, 2.29], [10.62, 11.15, 9.62], [9.68, 13.52, 1.96], [8.12, 7.59, 11.82]], "Se": [[3.99, 0.38, 0.57], [0.28, 0.7, 1.75], [13.6, 2.77, 9.59], [0.5, 13.65, 10.85], [9.71, 3.23, 11.39], [8.07, 6.08, 8.3], [6.94, 1.38, 13.11], [11.47, 0.49, 2.42], [2.99, 5.31, 14.52], [0.5, 8.59, 0.48], [0.04, 5.82, 6.1], [13.34, 9.02, 7.72], [4.3, 9.81, 9.7], [13.6, 12.21, 0.07], [8.27, 5.34, 4.51], [5.7, 7.34, 2.22], [1.99, 5.05, 9.6], [9.73, 11.49, 3.17], [0.76, 9.12, 4.33], [6.93, 5.16, 13.37], [4.57, 12.62, 12.17], [13.1, 1.13, 5.93], [7.59, 0.08, 2.24], [9.95, 13.87, 5.75], [11.58, 4.04, 4.35], [4.56, 6.5, 7.18], [13.9, 5.86, 2.33], [3.37, 3.59, 6.03], [2.94, 6.0, 3.74]], "Sn": [[5.77, 6.3, 9.73], [2.99, 8.66, 2.62], [12.04, 10.23, 2.28], [4.28, 12.54, 9.24], [8.88, 10.36, 0.41], [0.96, 4.13, 4.13], [5.51, 13.5, 3.73], [8.22, 5.58, 1.54], [1.44, 8.74, 7.03], [1.58, 10.68, 13.69], [11.27, 5.23, 11.91]], "Te": [[4.24, 10.01, 5.22], [6.21, 10.92, 1.36], [13.55, 11.97, 4.28], [1.17, 8.24, 11.05], [9.44, 3.13, 7.38], [9.35, 13.37, 10.23], [2.4, 0.78, 8.35], [9.58, 13.07, 13.95], [7.86, 10.32, 11.9], [2.28, 2.17, 12.05], [12.62, 1.19, 13.17], [9.89, 3.18, 0.92], [11.91, 6.24, 9.44], [1.84, 11.81, 7.33], [11.92, 9.96, 11.57], [6.9, 11.92, 7.62], [12.38, 12.35, 7.93], [4.02, 8.56, 13.33], [2.63, 11.81, 1.77], [13.86, 5.0, 13.16], [7.83, 8.77, 4.84], [6.25, 0.74, 5.95], [10.17, 7.17, 13.59], [11.48, 8.11, 4.43], [5.73, 3.32, 9.4], [2.37, 14.51, 4.42], [9.64, 9.45, 7.9], [5.95, 3.4, 2.27]]}}, "density": {"method": "The volume that VASP's r²SCAN+rVV10 gave after the learned potential's quench.", "known_error": "It was about 4% under the measured density in 32 chalcogenide glasses and films.", "g_per_cm3": 5.14}, "thermal_conductivity": {"method": "Calculated by the harmonic theory of Allen and Feldman, in r²SCAN+rVV10 without spin, by our plane-wave PAW DFT code. That relaxed the cell's atoms again at its volume, to 0.003 eV/Å, and found its force constants by perturbation theory, at 300 eV and Γ. They were interpolated to 4×4×4 wavevectors, with the long-ranged forces of the Born charges. A mode's diffusivity sums its couplings to the others by the heat flux, and we gave that sum's delta function a Gaussian's standard deviation of 0.34 meV, which is four spacings of the lower half of the modes. The modes have Bose–Einstein statistics, and the structure is frozen at every temperature. Anharmonicity, the long free paths of sound waves, any electrons' heat and a film's interfaces are left out.", "known_error": "It usually reads low, and it failed its check on changes. For about 35 chalcogenide glasses and films at room temperature, it gave a median of about 0.75 of the measured value, and 0.6 to 1.15 for eight in ten. Most bulk selenides read about 0.7, as did Ge₂Sb₂Te₅, the best-measured film, while one laboratory's films and two Te-rich glasses mostly read high. It followed the changes among bulk Ge–Ga–Se glasses, but among like tellurides it did worse than assuming none. Other temperatures are unchecked, and many such glasses soften or crystallise below 600 K.", "at_300_k_w_per_m_k": 0.146, "along_x_y_and_z_at_300_k_w_per_m_k": [0.141, 0.158, 0.14], "by_temperature_w_per_m_k": {"100 K": 0.134, "150 K": 0.141, "200 K": 0.144, "250 K": 0.145, "300 K": 0.146, "400 K": 0.147, "500 K": 0.147, "600 K": 0.148}}, "dielectric_response": {"method": "Perturbation theory in r²SCAN+rVV10 by our DFT code, on one shifted k-point, with the ions' part from the harmonic modes at Γ. One soft mode can dominate that part in a cell.", "known_error": "These weren't checked against measurements, and defect levels in a quenched cell's gap can inflate them. In 99 chalcogenide cells the electronic constant was a median 6% above that of a method in VASP, and the static one 9%. In this cell, the program warned that the k-points may be too few for this response.", "electronic_dielectric_constant": 12.1, "static_dielectric_constant": 24.7, "mean_born_charges_e": {"Ge": 2.14, "Se": -2.15, "Sn": 3.12, "Te": -1.45}}, "notes_on_the_results": {"remarks": ["1 of the 6 melts showed Bragg peaks at first, and ended amorphous only when cooled again, faster."]}, "run_times": ["r²SCAN+rVV10 relaxation, perturbation theory with a field and Allen–Feldman sums in our DFT code (100 atoms): 1,089 s on 16 vCPUs (AMD EPYC)."]}